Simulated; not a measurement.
{"material": "amorphous La₀.₆Sc₀.₄O₁.₅ on SiGe", "family": "amorphous insulators on silicon, germanium and other cubic channels", "design": {"channel": "SiGe", "host": "La", "guest": "Sc", "share": 0.4, "nitrogen": 0}, "what": "one periodic stack of amorphous La₀.₆Sc₀.₄O₁.₅ and SiGe(001), with two interfaces", "formula": "La26Sc18Ge44O82Si44", "method": "A stack is periodic, with two abrupt interfaces on SiGe(001), and has no native oxide, interlayer, hydrogen or fixed charge. The insulator has just enough extra anions to take the electrons of the faces' cut bonds. The channel is an unstrained, ordered cell of eight atoms, and not a random alloy. The insulator was melted and quenched between the faces by the learned potential PET-MAD, with every mass set to 25 u, under restraints that keep the channel whole, its back bonds free of anions, the anions apart and the film unpolarised. Then r²SCAN relaxed it for up to about eight steps at one k-point, with the channel's inner planes held, and lined up the two sides by the potentials at their atoms. The insulator's edges are medians over 6 cells of the glass alone, which PET-MAD quenched and r²SCAN relaxed. They are from PBE0 with 1/ε∞ of exact exchange, in one snapshot of PET-MAD's zero-point and 300 K vibrations. The channel's edges are HSE06's at r²SCAN's lattice, with the valence edge raised as spin–orbit coupling raises r²SCAN's. The code is our DFT code, but for the channel's lattice and spin–orbit shift and the glass's ε∞, which are VASP's.", "check_against_measurements": {"summary": "This method failed its check, against internal photoemission from one group on 12 channels and photoemission from seven groups on silicon. Between channels, a change in the insulator's conduction edge over the channel's valence edge was 0.68 eV off (root mean square), where 0.5 was allowed and predicting no change gives 0.70. A change of insulator was 0.69 eV off for electrons, against 0.64, and 0.87 for holes, against 0.92. Without silica, both were about twice as far off as predicting no change. Against internal photoemission, the conduction edges of insulators other than silica lay 0.5 eV too low on silicon, on average, and 0.5 eV too high on germanium. Barriers for holes were 0.7 eV too high on average, and Al₂O₃'s and HfO₂'s on silicon 0.9 to 2.3 eV too high. Nine of the alloy channels weren't compared, SiGe among them. The channel's gap, which the barrier for electrons subtracts, is unchecked, as are the density, the permittivity and the bonds.", "properties": {}}, "caveats": ["The potential feels no long-range field, and it sets where the ions near the interface end up, and so the interface's dipole. Melting eight pairs again in r²SCAN moved their mean barriers by up to 0.7 eV, and the standard errors leave that out.", "A stack has a gap if r²SCAN gives it over 0.3 eV at its one k-point. The others are averaged in, and the mean is unsound if they are the majority.", "By our own rule, a cell is partly crystallised if its cations' strongest Bragg peak is over half a perfect crystal's. Glassy ones have 0.15 to 0.4 of it, and some lie between.", "The hybrid's gaps of these glasses can miss those of real films by about 2 eV either way. Silica's is 9.9 eV against a measured 8.9 (Afanas'ev and Stesmans, 2000)."], "this_stack": {"electron_barrier_ev": 1.597, "hole_barrier_ev": 2.897, "r2scan_gap_at_one_k_point_ev": 0.908}, "mean_of_all_stacks": {"electron_barrier_ev": 2.209, "hole_barrier_ev": 2.282, "percent_with_a_gap": 70.0}, "partly_crystallised": false, "strongest_bragg_peak_of_the_cations": 0.464, "mean_atom_of_the_channel_faces": {"bonds_to_insulator_anions": 2.188, "bonds_to_insulator_cations": 0.062, "bonds_along_the_face": 0.0, "share_with_under_four_bonds": 0.0}, "largest_force_left_ev_angstrom": 0.432, "quench_ps": 13.8, "structure_from_learned_potential": {"lattice_angstrom": [[11.106, 0.0, 0.0], [0.0, 11.106, 0.0], [0.0, 0.0, 31.564]], "sites_fractional": [["Si", 0.0263, 0.0136, 0.4422], ["Ge", 0.23, 0.2323, 0.4388], ["Si", 0.0357, 0.5313, 0.4447], ["Ge", 0.2659, 0.7237, 0.4409], ["Si", 0.5243, 0.0172, 0.4314], ["Ge", 0.7327, 0.2213, 0.4337], ["Si", 0.5549, 0.51, 0.461], ["Ge", 0.7347, 0.7445, 0.4401], ["Si", 0.119, 0.3814, 0.398], ["Ge", 0.3802, 0.1308, 0.3937], ["Si", 0.1343, 0.8721, 0.4001], ["Ge", 0.4006, 0.5998, 0.3975], ["Si", 0.6134, 0.3826, 0.4007], ["Ge", 0.8881, 0.1152, 0.3946], ["Si", 0.626, 0.8742, 0.3911], ["Ge", 0.8874, 0.625, 0.3997], ["Si", 0.0034, 0.2526, 0.3527], ["Ge", 0.2487, 0.9991, 0.3526], ["Si", 0.0067, 0.754, 0.3541], ["Ge", 0.2495, 0.5019, 0.353], ["Si", 0.5045, 0.2577, 0.3521], ["Ge", 0.7522, 0.0009, 0.3502], ["Si", 0.499, 0.7449, 0.3518], ["Ge", 0.7478, 0.5012, 0.3552], ["Si", 0.1223, 0.125, 0.3079], ["Ge", 0.3778, 0.375, 0.3079], ["Si", 0.1223, 0.625, 0.3079], ["Ge", 0.3778, 0.875, 0.3079], ["Si", 0.6223, 0.125, 0.3079], ["Ge", 0.8778, 0.375, 0.3079], ["Si", 0.6223, 0.625, 0.3079], ["Ge", 0.8778, 0.875, 0.3079], ["Si", 0.0027, 0.0, 0.2639], ["Ge", 0.2472, 0.25, 0.2639], ["Si", 0.0027, 0.5, 0.2639], ["Ge", 0.2472, 0.75, 0.2639], ["Si", 0.5027, 0.0, 0.2639], ["Ge", 0.7472, 0.25, 0.2639], ["Si", 0.5027, 0.5, 0.2639], ["Ge", 0.7472, 0.75, 0.2639], ["Si", 0.1223, 0.375, 0.2199], ["Ge", 0.3778, 0.125, 0.2199], ["Si", 0.1223, 0.875, 0.2199], ["Ge", 0.3778, 0.625, 0.2199], ["Si", 0.6223, 0.375, 0.2199], ["Ge", 0.8778, 0.125, 0.2199], ["Si", 0.6223, 0.875, 0.2199], ["Ge", 0.8778, 0.625, 0.2199], ["Si", 0.0027, 0.25, 0.1759], ["Ge", 0.2472, 0.0, 0.1759], ["Si", 0.0027, 0.75, 0.1759], ["Ge", 0.2472, 0.5, 0.1759], ["Si", 0.5027, 0.25, 0.1759], ["Ge", 0.7472, 0.0, 0.1759], ["Si", 0.5027, 0.75, 0.1759], ["Ge", 0.7472, 0.5, 0.1759], ["Si", 0.1223, 0.125, 0.1319], ["Ge", 0.3778, 0.375, 0.1319], ["Si", 0.1223, 0.625, 0.1319], ["Ge", 0.3778, 0.875, 0.1319], ["Si", 0.6223, 0.125, 0.1319], ["Ge", 0.8778, 0.375, 0.1319], ["Si", 0.6223, 0.625, 0.1319], ["Ge", 0.8778, 0.875, 0.1319], ["Si", 0.0105, 0.9962, 0.0872], ["Ge", 0.2436, 0.2544, 0.0866], ["Si", 0.9963, 0.5092, 0.0873], ["Ge", 0.2496, 0.7513, 0.0881], ["Si", 0.5025, 0.0021, 0.0866], ["Ge", 0.7465, 0.2491, 0.0908], ["Si", 0.4969, 0.5064, 0.0858], ["Ge", 0.7434, 0.7559, 0.085], ["Si", 0.1108, 0.3821, 0.0445], ["Ge", 0.3819, 0.1355, 0.0423], ["Si", 0.1138, 0.8545, 0.0423], ["Ge", 0.3857, 0.6464, 0.0384], ["Si", 0.619, 0.3685, 0.0476], ["Ge", 0.8808, 0.1308, 0.0481], ["Si", 0.6107, 0.8731, 0.0396], ["Ge", 0.8823, 0.6399, 0.0393], ["Si", 0.9681, 0.2756, 0.002], ["Ge", 0.2654, 0.9781, 0.0065], ["Si", 0.9873, 0.6999, 0.9737], ["Ge", 0.2199, 0.5311, 0.0035], ["Si", 0.5314, 0.2358, 0.9976], ["Ge", 0.7383, 0.0234, 0.004], ["Si", 0.4862, 0.7855, 0.9792], ["Ge", 0.758, 0.4818, 0.0061], ["La", 0.2893, 0.358, 0.8351], ["La", 0.2607, 0.0682, 0.6332], ["O", 0.5382, 0.0977, 0.738], ["O", 0.7124, 0.1886, 0.5794], ["O", 0.2075, 0.854, 0.875], ["O", 0.6688, 0.3234, 0.7961], ["O", 0.932, 0.4317, 0.7877], ["O", 0.0061, 0.5035, 0.6207], ["O", 0.4105, 0.9186, 0.9801], ["O", 0.4206, 0.7522, 0.7655], ["La", 0.5515, 0.1507, 0.8186], ["La", 0.6694, 0.9608, 0.897], ["O", 0.118, 0.8962, 0.6238], ["Sc", 0.0168, 0.5767, 0.805], ["O", 0.0515, 0.1896, 0.6312], ["O", 0.3285, 0.7794, 0.585], ["Sc", 0.3326, 0.8983, 0.9174], ["O", 0.4616, 0.9478, 0.8785], ["O", 0.4521, 0.0823, 0.603], ["O", 0.1822, 0.6067, 0.786], ["O", 0.1266, 0.1148, 0.4568], ["La", 0.4028, 0.267, 0.7252], ["O", 0.6874, 0.5628, 0.777], ["O", 0.3889, 0.7299, 0.9415], ["O", 0.1982, 0.5329, 0.5512], ["O", 0.9534, 0.0435, 0.5657], ["O", 0.6959, 0.9753, 0.8018], ["Sc", 0.8337, 0.3944, 0.5122], ["O", 0.1433, 0.3721, 0.8948], ["O", 0.7613, 0.8082, 0.6068], ["O", 0.9638, 0.9585, 0.4838], ["La", 0.7267, 0.7668, 0.7914], ["O", 0.873, 0.3842, 0.8845], ["O", 0.5047, 0.3376, 0.8602], ["O", 0.319, 0.5874, 0.655], ["O", 0.0859, 0.2024, 0.8026], ["O", 0.6335, 0.4191, 0.6083], ["La", 0.3785, 0.9449, 0.7361], ["O", 0.8596, 0.2236, 0.7545], ["O", 0.0295, 0.1981, 0.9637], ["Sc", 0.242, 0.7691, 0.6445], ["Sc", 0.5379, 0.8072, 0.5007], ["O", 0.7961, 0.4602, 0.6917], ["O", 0.3658, 0.8899, 0.6633], ["O", 0.7341, 0.808, 0.4941], ["O", 0.3334, 0.7527, 0.4929], ["Sc", 0.7884, 0.7191, 0.552], ["O", 0.804, 0.2354, 0.4848], ["O", 0.8175, 0.9953, 0.9552], ["La", 0.8947, 0.2427, 0.8301], ["O", 0.3789, 0.5524, 0.8559], ["O", 0.0984, 0.6001, 0.9701], ["O", 0.971, 0.488, 0.4883], ["La", 0.7734, 0.6609, 0.6689], ["O", 0.8998, 0.6404, 0.9355], ["O", 0.1394, 0.6276, 0.458], ["Sc", 0.5501, 0.2424, 0.603], ["O", 0.2625, 0.1126, 0.7058], ["Sc", 0.0038, 0.0192, 0.9443], ["La", 0.0438, 0.8435, 0.7418], ["La", 0.767, 0.0576, 0.5271], ["O", 0.9411, 0.743, 0.8005], ["O", 0.4465, 0.5057, 0.497], ["La", 0.0675, 0.2135, 0.7296], ["O", 0.5959, 0.6558, 0.4555], ["O", 0.21, 0.3788, 0.71], ["O", 0.3519, 0.1756, 0.7954], ["La", 0.0929, 0.8872, 0.5433], ["O", 0.7945, 0.1501, 0.6638], ["O", 0.8694, 0.3716, 0.9813], ["Sc", 0.0731, 0.1966, 0.5678], ["Sc", 0.7219, 0.6556, 0.9158], ["O", 0.0018, 0.0202, 0.8834], ["O", 0.4444, 0.3352, 0.655], ["O", 0.5786, 0.6613, 0.6547], ["O", 0.2088, 0.0171, 0.9534], ["O", 0.4229, 0.4358, 0.7745], ["La", 0.1931, 0.4223, 0.6368], ["La", 0.3987, 0.0913, 0.5283], ["O", 0.7683, 0.7881, 0.8729], ["Sc", 0.3438, 0.644, 0.5457], ["La", 0.3146, 0.5858, 0.7304], ["La", 0.3107, 0.7299, 0.8269], ["O", 0.9685, 0.7159, 0.5527], ["O", 0.4805, 0.2825, 0.5474], ["La", 0.2454, 0.2495, 0.9436], ["O", 0.6746, 0.5159, 0.9589], ["O", 0.2875, 0.267, 0.4896], ["La", 0.4487, 0.5288, 0.922], ["O", 0.6352, 0.1393, 0.9807], ["O", 0.2968, 0.1843, 0.8813], ["Sc", 0.7813, 0.4138, 0.7539], ["O", 0.2072, 0.0558, 0.5559], ["O", 0.4519, 0.9508, 0.4693], ["O", 0.8041, 0.8128, 0.7206], ["O", 0.6356, 0.5463, 0.8763], ["La", 0.1989, 0.0564, 0.8366], ["O", 0.6652, 0.4542, 0.4914], ["O", 0.0487, 0.5989, 0.8654], ["O", 0.5635, 0.6878, 0.55], ["Sc", 0.015, 0.5389, 0.559], ["La", 0.922, 0.005, 0.6382], ["Sc", 0.0087, 0.4767, 0.9092], ["La", 0.5308, 0.8474, 0.6093], ["Sc", 0.5926, 0.4984, 0.5505], ["O", 0.7923, 0.5382, 0.5558], ["La", 0.8337, 0.3357, 0.6274], ["O", 0.1732, 0.7384, 0.7026], ["O", 0.6091, 0.7746, 0.9485], ["O", 0.7111, 0.1557, 0.8729], ["Sc", 0.4882, 0.5075, 0.6382], ["Sc", 0.5659, 0.4679, 0.8164], ["O", 0.2909, 0.4533, 0.9617], ["La", 0.9872, 0.7985, 0.8757], ["O", 0.9534, 0.3358, 0.5568], ["O", 0.4858, 0.3022, 0.9549], ["O", 0.4228, 0.505, 0.5794], ["O", 0.9838, 0.0214, 0.7118], ["La", 0.68, 0.3325, 0.9088], ["O", 0.2108, 0.9094, 0.7823], ["O", 0.5695, 0.9395, 0.5424], ["O", 0.2321, 0.2881, 0.5808], ["La", 0.7521, 0.0626, 0.7307], ["O", 0.6269, 0.1043, 0.4554], ["O", 0.0158, 0.8311, 0.9524], ["Sc", 0.3275, 0.3812, 0.5371]]}, "structure_after_r2scan": {"lattice_angstrom": [[11.106, 0.0, 0.0], [0.0, 11.106, 0.0], [0.0, 0.0, 31.564]], "sites_fractional": [["Si", 0.0248, 0.0142, 0.4413], ["Ge", 0.2328, 0.2293, 0.438], ["Si", 0.0236, 0.517, 0.4433], ["Ge", 0.2423, 0.7247, 0.4409], ["Si", 0.5267, 0.0062, 0.4336], ["Ge", 0.7325, 0.2169, 0.4316], ["Si", 0.5552, 0.5092, 0.4611], ["Ge", 0.7416, 0.7368, 0.4375], ["Si", 0.1196, 0.3746, 0.3975], ["Ge", 0.3816, 0.1222, 0.395], ["Si", 0.1255, 0.8709, 0.399], ["Ge", 0.3937, 0.6043, 0.4008], ["Si", 0.6123, 0.3789, 0.4021], ["Ge", 0.886, 0.1127, 0.393], ["Si", 0.6259, 0.8682, 0.3909], ["Ge", 0.8852, 0.6174, 0.3971], ["Si", 0.0023, 0.2503, 0.3518], ["Ge", 0.2467, 0.996, 0.3525], ["Si", 0.0034, 0.7514, 0.3528], ["Ge", 0.2486, 0.5018, 0.3534], ["Si", 0.5019, 0.2544, 0.3528], ["Ge", 0.7493, 0.9974, 0.3495], ["Si", 0.4947, 0.7414, 0.352], ["Ge", 0.7433, 0.4964, 0.3543], ["Si", 0.1223, 0.125, 0.3079], ["Ge", 0.3778, 0.375, 0.3079], ["Si", 0.1223, 0.625, 0.3079], ["Ge", 0.3778, 0.875, 0.3079], ["Si", 0.6223, 0.125, 0.3079], ["Ge", 0.8778, 0.375, 0.3079], ["Si", 0.6223, 0.625, 0.3079], ["Ge", 0.8778, 0.875, 0.3079], ["Si", 0.0027, 0.0, 0.2639], ["Ge", 0.2472, 0.25, 0.2639], ["Si", 0.0027, 0.5, 0.2639], ["Ge", 0.2472, 0.75, 0.2639], ["Si", 0.5027, 0.0, 0.2639], ["Ge", 0.7472, 0.25, 0.2639], ["Si", 0.5027, 0.5, 0.2639], ["Ge", 0.7472, 0.75, 0.2639], ["Si", 0.1223, 0.375, 0.2199], ["Ge", 0.3778, 0.125, 0.2199], ["Si", 0.1223, 0.875, 0.2199], ["Ge", 0.3778, 0.625, 0.2199], ["Si", 0.6223, 0.375, 0.2199], ["Ge", 0.8778, 0.125, 0.2199], ["Si", 0.6223, 0.875, 0.2199], ["Ge", 0.8778, 0.625, 0.2199], ["Si", 0.0027, 0.25, 0.1759], ["Ge", 0.2472, 0.0, 0.1759], ["Si", 0.0027, 0.75, 0.1759], ["Ge", 0.2472, 0.5, 0.1759], ["Si", 0.5027, 0.25, 0.1759], ["Ge", 0.7472, 0.0, 0.1759], ["Si", 0.5027, 0.75, 0.1759], ["Ge", 0.7472, 0.5, 0.1759], ["Si", 0.1223, 0.125, 0.1319], ["Ge", 0.3778, 0.375, 0.1319], ["Si", 0.1223, 0.625, 0.1319], ["Ge", 0.3778, 0.875, 0.1319], ["Si", 0.6223, 0.125, 0.1319], ["Ge", 0.8778, 0.375, 0.1319], ["Si", 0.6223, 0.625, 0.1319], ["Ge", 0.8778, 0.875, 0.1319], ["Si", 0.0114, 0.9954, 0.0879], ["Ge", 0.2455, 0.2518, 0.0872], ["Si", 0.9971, 0.5067, 0.0871], ["Ge", 0.2517, 0.7488, 0.0873], ["Si", 0.503, 0.9996, 0.0869], ["Ge", 0.7458, 0.2499, 0.0917], ["Si", 0.4961, 0.5066, 0.0852], ["Ge", 0.7434, 0.7552, 0.0846], ["Si", 0.1108, 0.375, 0.0449], ["Ge", 0.3794, 0.1294, 0.0424], ["Si", 0.1099, 0.8504, 0.0431], ["Ge", 0.3849, 0.6421, 0.0346], ["Si", 0.6174, 0.3662, 0.0477], ["Ge", 0.8795, 0.1292, 0.0499], ["Si", 0.6092, 0.8705, 0.0386], ["Ge", 0.8796, 0.6339, 0.0386], ["Si", 0.9684, 0.2676, 0.0027], ["Ge", 0.2661, 0.9672, 0.0076], ["Si", 0.9816, 0.6831, 0.9731], ["Ge", 0.2182, 0.519, 0.0023], ["Si", 0.5284, 0.2324, 0.9992], ["Ge", 0.736, 0.0241, 0.0066], ["Si", 0.4847, 0.7861, 0.9762], ["Ge", 0.7583, 0.4723, 0.0052], ["La", 0.288, 0.3474, 0.8357], ["La", 0.269, 0.0585, 0.6314], ["O", 0.5251, 0.0773, 0.7405], ["O", 0.7204, 0.2192, 0.5708], ["O", 0.218, 0.859, 0.8759], ["O", 0.6671, 0.3089, 0.7975], ["O", 0.9213, 0.4193, 0.7853], ["O", 0.0068, 0.4857, 0.62], ["O", 0.4114, 0.9217, 0.9773], ["O", 0.4175, 0.74, 0.7709], ["La", 0.536, 0.1208, 0.8227], ["La", 0.6913, 0.9498, 0.8982], ["O", 0.1297, 0.8806, 0.6221], ["Sc", 0.01, 0.5589, 0.8055], ["O", 0.0541, 0.185, 0.6334], ["O", 0.3457, 0.7692, 0.5839], ["Sc", 0.3429, 0.9341, 0.913], ["O", 0.4919, 0.9522, 0.876], ["O", 0.4578, 0.0794, 0.5978], ["O", 0.1669, 0.6042, 0.7816], ["O", 0.1255, 0.1156, 0.4549], ["La", 0.3954, 0.2488, 0.7262], ["O", 0.677, 0.5475, 0.7733], ["O", 0.3901, 0.7362, 0.9368], ["O", 0.1985, 0.5273, 0.5491], ["O", 0.9549, 0.0362, 0.5677], ["O", 0.7031, 0.9636, 0.7997], ["Sc", 0.8268, 0.3789, 0.5152], ["O", 0.1374, 0.3354, 0.892], ["O", 0.7722, 0.789, 0.6128], ["O", 0.9659, 0.9621, 0.4842], ["La", 0.7224, 0.7526, 0.7934], ["O", 0.8669, 0.3741, 0.8832], ["O", 0.4928, 0.3191, 0.8593], ["O", 0.3077, 0.5747, 0.6564], ["O", 0.0637, 0.1875, 0.7993], ["O", 0.6266, 0.4176, 0.6106], ["La", 0.3606, 0.9199, 0.7347], ["O", 0.8448, 0.2124, 0.7487], ["O", 0.031, 0.1883, 0.9653], ["Sc", 0.2564, 0.7604, 0.6432], ["Sc", 0.5794, 0.8082, 0.5031], ["O", 0.7933, 0.4399, 0.6896], ["O", 0.3804, 0.8858, 0.6602], ["O", 0.7594, 0.7943, 0.4921], ["O", 0.269, 0.7622, 0.4965], ["Sc", 0.7959, 0.706, 0.5554], ["O", 0.8106, 0.2311, 0.481], ["O", 0.8188, 0.9913, 0.959], ["La", 0.8742, 0.2329, 0.8271], ["O", 0.3653, 0.5394, 0.8583], ["O", 0.0951, 0.5874, 0.9702], ["O", 0.9603, 0.4764, 0.4875], ["La", 0.7591, 0.6423, 0.6723], ["O", 0.8994, 0.6225, 0.9336], ["O", 0.1248, 0.6164, 0.4542], ["Sc", 0.5529, 0.2413, 0.601], ["O", 0.2567, 0.0969, 0.7049], ["Sc", 0.0037, 0.0049, 0.9471], ["La", 0.0398, 0.8203, 0.7422], ["La", 0.7832, 0.0584, 0.5251], ["O", 0.9372, 0.7243, 0.8019], ["O", 0.4443, 0.5177, 0.4967], ["La", 0.0572, 0.1952, 0.7265], ["O", 0.606, 0.6514, 0.4561], ["O", 0.205, 0.3624, 0.7119], ["O", 0.3365, 0.1675, 0.7985], ["La", 0.1041, 0.8697, 0.5402], ["O", 0.7817, 0.1159, 0.657], ["O", 0.873, 0.3652, 0.981], ["Sc", 0.0751, 0.1849, 0.5689], ["Sc", 0.7196, 0.6395, 0.9144], ["O", 0.9883, 0.9963, 0.8857], ["O", 0.4347, 0.3231, 0.6545], ["O", 0.5649, 0.653, 0.6558], ["O", 0.1995, 0.009, 0.9569], ["O", 0.4169, 0.4233, 0.7749], ["La", 0.1876, 0.402, 0.639], ["La", 0.3961, 0.0972, 0.526], ["O", 0.7742, 0.7702, 0.8722], ["Sc", 0.3385, 0.6416, 0.5407], ["La", 0.3146, 0.575, 0.7319], ["La", 0.298, 0.7174, 0.8298], ["O", 0.9744, 0.7041, 0.5534], ["O", 0.479, 0.2866, 0.5471], ["La", 0.2465, 0.2318, 0.9442], ["O", 0.6749, 0.503, 0.9574], ["O", 0.2885, 0.2662, 0.4892], ["La", 0.4408, 0.5341, 0.9242], ["O", 0.636, 0.1404, 0.9819], ["O", 0.3027, 0.1178, 0.8892], ["Sc", 0.7732, 0.3962, 0.7513], ["O", 0.2102, 0.0473, 0.5548], ["O", 0.4661, 0.9377, 0.4743], ["O", 0.7974, 0.7923, 0.7231], ["O", 0.6267, 0.5341, 0.8744], ["La", 0.174, 0.0484, 0.8361], ["O", 0.6602, 0.4465, 0.4929], ["O", 0.0582, 0.5761, 0.865], ["O", 0.5887, 0.6847, 0.5505], ["Sc", 0.0151, 0.5241, 0.5583], ["La", 0.9241, 0.9771, 0.6374], ["Sc", 0.0083, 0.4525, 0.9084], ["La", 0.5419, 0.8392, 0.6092], ["Sc", 0.5932, 0.4938, 0.5519], ["O", 0.7973, 0.5247, 0.5585], ["La", 0.8367, 0.3204, 0.6253], ["O", 0.2073, 0.7589, 0.7055], ["O", 0.6115, 0.7631, 0.9475], ["O", 0.7072, 0.1461, 0.8727], ["Sc", 0.4773, 0.4987, 0.6377], ["Sc", 0.5642, 0.4513, 0.8151], ["O", 0.2796, 0.4433, 0.9576], ["La", 0.9911, 0.779, 0.8774], ["O", 0.9604, 0.3231, 0.5558], ["O", 0.4797, 0.296, 0.9562], ["O", 0.4214, 0.5081, 0.5781], ["O", 0.9751, 0.9984, 0.7121], ["La", 0.6677, 0.3213, 0.9084], ["O", 0.192, 0.8967, 0.7846], ["O", 0.6145, 0.9332, 0.5449], ["O", 0.2342, 0.2791, 0.58], ["La", 0.7406, 0.0442, 0.729], ["O", 0.6293, 0.099, 0.4546], ["O", 0.0076, 0.8159, 0.9528], ["Sc", 0.3227, 0.3816, 0.5376]]}, "definitions": "The barrier for holes is the channel's valence edge less the insulator's, and that for electrons is the insulator's conduction edge less the channel's. By our own rule, the glass's valence edge passes over one filled level for every 20 anions, which in oxides usually puts it 0.2 to 0.7 eV under the highest, and with nitrogen can put it further. Its conduction edge passes over up to as many empty levels that are spread over fewer than ten atoms.", "run_times": ["r²SCAN and HSE06 on the channel's crystal in our DFT code (8 atoms): 40 s on 16 vCPUs (AMD EPYC).", "melt, quench and vibrations of the glass with PET-MAD, 6 runs (100 atoms): 939 to 1,345 s each on 4 vCPUs (Intel Xeon).", "r²SCAN relaxation of the glass in our DFT code, 6 runs (100 atoms): 107 to 653 s each on 16 vCPUs (AMD EPYC, Intel Xeon).", "levels of the glass in our DFT code, once with HSE06 and twice with dielectric-dependent PBE0, 6 runs (100 atoms): 253 to 316 s each on 16 vCPUs (AMD EPYC).", "melt and quench of the insulator on the channel with PET-MAD, 10 runs (214 atoms): 508 to 1,032 s each on 16 vCPUs (AMD EPYC, Intel Xeon).", "r²SCAN relaxation of the stack in our DFT code, 10 runs (214 atoms): 209 to 1,281 s each on 16 vCPUs (AMD EPYC, Intel Xeon)."]}